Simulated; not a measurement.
{"material": "amorphous Ge₄₅Sb₁₆Te₃₉", "family": "selector and phase-change alloys", "design": {"base": "Ge", "second": "Sb", "second_percent": 16, "third": "Te", "third_percent": 39, "fourth": null, "fourth_percent": 0}, "nominal_atomic_percent": {"Ge": 45.0, "Sb": 16.0, "Te": 39.0}, "method": "A learned potential (a NEP) cooled 6 melts of about 100 atoms (starting temperature 1200 K) at 0.7 K/ps, under 0.3 GPa, and another, PET-MAD, annealed them. r²SCAN+rVV10 then relaxed each glass's atoms and volume at 0 K. The melts were cooled under a load, which was chosen to bring six trial glasses near their measured densities. So fast a quench leaves more disorder than a real glass has, and the composition may really crystallise or unmix. The cells were relaxed in r²SCAN+rVV10 at one k-point, without spin, first by VASP and then more tightly by our DFT code, which moved a cell's atoms by up to 0.09 Å. The density, the neighbours, the spectrum and HSE06's levels are our DFT code's, of the cells as it left them. The moduli, the formation energy and any dielectric constant are VASP's, of the cells as VASP had left them. A cell counts as relaxed if no force is over 0.15 eV/Å. A learned potential proposes how the ions follow a strain or a field, and directions in which it slides are pinned. That can leave one cell's modulus a fifth too high. The moduli are Voigt's averages, an upper bound. Neighbours are counted within 0.4 Å of the sum of their covalent radii but not across four-membered rings, and their means are over the atoms. The mean bond length averages each kind of bond's median. The formation energy is from the elements' crystals and molecules, whose runs had their own cutoff and k-meshes, with no correction. The electrons' responses are plain r²SCAN's. The spectrum is our DFT code's, of independent electrons on a 2×2×2 mesh, with the empty bands raised by HSE06's shift. Tauc's line is fitted where α is 100,000 to 400,000 per cm. The index is at 1550 nm, from that spectrum alone. The index leaves out the defects' absorption, below the Tauc gap or under 0.25 eV in r²SCAN. A nearly gapless cell's index can be a fifth from the others'. The gap between a cell's HSE06 levels is left out where its gap at Γ in r²SCAN+rVV10 is under 0.25 eV, as such a cell may have a lower state with spin. In plain r²SCAN the mean gap of the cells whose HSE06 gaps are given is 0.37 eV at Γ, but 0.12 eV on the spectrum's mesh, so a gap at Γ can overstate a cell's band gap.", "check_against_measurements": {"summary": "Against measurements on chalcogenide films and glasses, this method's mean error, and its root-mean-square error in a change, were: density 3% low and 4% (32 cases, and 1 with no value); Young's modulus 14% low and 20% (32 cases); index 7% high and 11% (18 cases); dielectric constant κ 4% high and 24% (8 cases, and 2 with no value); Tauc gap 22% low and 29% (27 cases). Over amorphous materials of all sorts, they were 1% high and 2% for 50 bond lengths, and 1% high and 13% for 53 coordination numbers. Between like materials the Tauc gap did no better than predicting no change. There were too few cases to judge dielectric constant κ. No formation energy or thermal conductivity was compared. The check didn't have our DFT code's relaxation, spectra and levels, so the errors with those are untested.", "properties": {"density": {"bar": "met", "least_change_taken_as_resolved": "10%"}, "Young's modulus": {"bar": "missed, with an error in a change of 20%, against a bar of 13% and 44% for predicting no change", "least_change_taken_as_resolved": "22%"}, "refractive index": {"bar": "missed, with an error in a change of 11%, against a bar of 3.5% and 22% for predicting no change", "least_change_taken_as_resolved": "13%"}, "mean bond length": {"bar": "missed, with an error in a change of 2.7% among films, against a bar of 2% and 22% for predicting no change", "least_change_taken_as_resolved": "4%"}, "mean coordination number": {"bar": "missed, with an error in a change of 13% (15% among films), against a bar of 10% and 69% for predicting no change", "least_change_taken_as_resolved": "17%"}}, "failed": {"Tauc gap, between like materials": "an error in a change of 29%, against a bar of 9% and 24% for predicting no change"}}, "density_g_per_cm3": {"mean": 5.609, "standard_error": 0.045, "cells": 6}, "youngs_modulus_gpa": null, "refractive_index": null, "tauc_gap_ev": {"mean": 0.3, "standard_error": 0.065, "cells": 6}, "mean_coordination": {"mean": 3.11, "standard_error": 0.02, "cells": 6}, "mean_bond_length_angstrom": {"mean": 2.676, "standard_error": 0.003, "cells": 6}, "formation_energy_ev_per_atom": {"mean": 0.084, "standard_error": 0.002, "cells": 6}, "reuss_lower_bound_on_youngs_modulus_gpa": null, "neighbours": {"Ge": {"Ge": {"number": 1.726, "median_distance_angstrom": 2.498}, "Sb": {"number": 0.463, "median_distance_angstrom": 2.695}, "Te": {"number": 1.574, "median_distance_angstrom": 2.696}}, "Sb": {"Ge": {"number": 1.302, "median_distance_angstrom": 2.695}, "Sb": {"number": 0.646, "median_distance_angstrom": 2.934}, "Te": {"number": 1.24, "median_distance_angstrom": 2.871}}, "Te": {"Ge": {"number": 1.816, "median_distance_angstrom": 2.696}, "Sb": {"number": 0.509, "median_distance_angstrom": 2.871}}}, "spectrum": {"note": "Near and below the gap it includes the defect states that so fast a quench leaves. There one cell's transition can dominate, and so coarse a mesh can exaggerate it. Points that those lowest transitions dominate are left out.", "photon_energy_ev": [0.8, 1.3, 1.8, 2.3, 2.8, 3.3], "epsilon_2": [12.187, 15.035, 17.099, 18.233, 18.752, 17.991]}, "each_cells_hse06_gap_between_levels_at_gamma_ev": [0.511, 0.617, null, 0.537, null, 0.495], "hse06_shift_of_the_spectrum_ev": 0.225, "each_cells_refractive_index": [5.02, null, 4.982, null, 4.923, 5.253], "notes_on_the_results": {"why_null": "Values of refractive_index and each_cells_refractive_index that aren't known to be sound are left out. Values of youngs_modulus_gpa and reuss_lower_bound_on_youngs_modulus_gpa that aren't known to be sound are left out.", "remarks": ["Cell 1 gave no response to a field. As VASP had left it, its gap in r²SCAN is under 0.25 eV, which is too narrow for a finite field.", "Cell 2 gave no response to a field. As VASP had left it, its gap in r²SCAN is under 0.25 eV on the spectrum's finer mesh, which is too narrow for a finite field, and its response is left out.", "Cell 3 gave no response to a field. As VASP had left it, its ε∞ was very uneven or far too large, as a level in the gap can make it, and is left out.", "Cell 4 gave no response to a field. As VASP had left it, its gap in r²SCAN is under 0.25 eV on the spectrum's finer mesh, which is too narrow for a finite field, and its response is left out.", "HSE06's highest filled and lowest empty levels at Γ may be a defect's.", "HSE06's shift is how much further apart it puts the six levels on each side of the gap, on average, than r²SCAN does.", "Tauc's line is fitted to the cells' mean r²SCAN spectrum of independent electrons, raised by HSE06's shift, where α is 100,000 to 400,000 cm⁻¹.", "The cells that have a spectrum have a mean density of 5.609 g/cm³."]}, "run_times": ["melt and quench on a learned NEP in LAMMPS, and an anneal on PET-MAD-S 1.6, 6 runs (100 atoms): 759 to 1,251 s each on 4 vCPUs (AMD EPYC, Intel Xeon).", "r²SCAN+rVV10 relaxation in our DFT code, 6 runs (100 atoms): 54 to 218 s each on 8 vCPUs (AMD EPYC, Intel Xeon).", "r²SCAN optical spectrum and HSE06 levels in our DFT code, 6 runs (100 atoms): 108 to 171 s each on 16 vCPUs (AMD EPYC)."]}